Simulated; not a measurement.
{"formula": "AgInTeS", "space_group": "I2_12_12_1", "property": "electric field gradients and quadrupole couplings", "method": {"name": "r²SCAN+rVV10", "program": "dft", "known_error": "In our tests on 74 crystals, 83 quadrupole couplings of various elements lay typically 10% from the measured ones, and within 25% four times in five, though small ones can be far off."}, "notes": ["The gradients are for atoms at rest. Vzz is the tensor's principal value of largest size. A coupling is the size of eQVzz/h, for the isotope's tabulated quadrupole moment Q (Stone, IAEA, INDC(NDS)-0833, 2021).", "Spin–orbit coupling is left out, which can move the gradients at and beside In and Te. In our tests it moved some heavy elements' by next to nothing, and Bi's in Bi₂Se₃ by over half.", "The remaining notes are on the crystal's structure and ground state.", "r²SCAN+rVV10 puts Cu's and Ag's filled d levels too high, so such a compound's gap is typically 0.6 to 1.1 eV too narrow, and can close.", "With spin–orbit coupling a gap in r²SCAN+rVV10 is usually too narrow, so it needn't be nearer the real one than the gap without."], "caution": "Some of these results are doubtful; see the notes after them.", "values": {"sites": {"Ag": {"Vzz_1e21_V_per_m2": -5.18, "asymmetry": 0.2}, "In": {"Vzz_1e21_V_per_m2": -2.03, "asymmetry": 0.8, "Vzz_axis": "at 80° to its shortest bond (to S)", "isotope": "115In", "quadrupole_coupling_size_MHz": 38.0, "highest_NQR_line_MHz": 5.98}, "Te": {"Vzz_1e21_V_per_m2": -24.8, "asymmetry": 0.86}, "S": {"Vzz_1e21_V_per_m2": -8.4, "asymmetry": 0.45, "isotope": "33S", "quadrupole_coupling_size_MHz": 14.1, "highest_NQR_line_MHz": 7.29}}}, "structure": {"cell": {"a": 6.017, "b": 6.318, "c": 11.949}, "sites": [["Ag", "4c", 0, 0.25, 0.0927], ["In", "4c", 0, 0.25, 0.6194], ["Te", "4a", 0.7733, 0, 0.25], ["S", "4b", 0.25, 0.975, 0]], "relaxed_in": "r²SCAN+rVV10", "starting_structure": "a calculated one, made by putting other elements into a structure from the Materials Project or the Crystallography Open Database and relaxing it with the learned potential PET-OMat"}, "ground_state": {"method": "r²SCAN+rVV10", "program": "dft", "energy_above_hull_meV_per_atom": 44, "magnetic_order": "none"}, "notes_on_the_results": {"notes": ["By Löwdin's projections, In's p orbital along the axis of Vzz holds 0.58 electrons, and the two across it 0.52 each on average. These counts move charge from anions to cations, so they compare only between sites with like neighbours, and to about 0.03 electron. In our tests an imbalance of under 0.2 electron followed the gradient poorly.", "Where the asymmetry is near 1, Vzz's sign and axis say little."]}, "run_times": {"this_property": ["r²SCAN+rVV10 single point with electric field gradients (8 atoms, 180 k-points): 30 s on 4 vCPUs (AMD EPYC).", "r²SCAN+rVV10 single point (8 atoms, 180 k-points): 26 s on 4 vCPUs (AMD EPYC).", "Together these used 3.7 vCPU-minutes."]}}